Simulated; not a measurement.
{"formula": "La2MnSb4", "space_group": "P-4m2", "property": "Bader charges", "method": {"name": "r²SCAN+rVV10, with Bader's analysis of the density", "program": "our DFT code", "known_error": "In our tests on over 100 crystals, our DFT code's and VASP's mean charges of an element differed by 0.01 e in the median, and by about 0.3 e at most, in perchlorates, where our DFT code's match a calculation with all the electrons."}, "notes": ["Sites are numbered by element in the order of the structure's list, and are given only where an element's atoms differ by 0.05 e or more.", "A Bader charge is not an oxidation state: in a salt it's usually smaller, and in an alloy it also counts how the atoms share the space.", "Our own script averages the atoms' charges, and gives any maximum of the density on a bond between two like atoms of a non-metal or metalloid to those atoms.", "Electrons between the atoms, as in an electride, count as an atom's unless the density has a maximum there.", "The values leave out spin–orbit coupling.", "The remaining notes are on the crystal's structure and ground state.", "r²SCAN+rVV10 can give a metal moments that are too large, or that the real one lacks, and can choose the wrong order."], "values": {"mean_charges_e": {"La": 1.52, "Mn": 0.52, "Sb": -0.89}, "charges_of_unlike_sites_e": {"Sb1": -0.59, "Sb2": -0.58, "Sb3": -1.2}, "mean_basin_volumes_Å3": {"La": 23.4, "Mn": 16.0, "Sb": 35.2}}, "structure": {"cell": {"a": 4.428, "c": 10.388}, "sites": [["La", "2g", 0, 0.5, 0.2524], ["Mn", "1a", 0, 0, 0], ["Sb", "1c", 0.5, 0.5, 0.5], ["Sb", "1d", 0, 0, 0.5], ["Sb", "2g", 0, 0.5, 0.8562]], "relaxed_in": "r²SCAN+rVV10", "starting_structure": "a calculated one from the Materials Project"}, "ground_state": {"method": "r²SCAN+rVV10", "program": "our DFT code", "energy_above_hull_meV_per_atom": 36, "magnetic_order": "ferromagnetic"}, "run_times": {"this_property": ["Our DFT code, r²SCAN+rVV10 single point with Bader charges (7 atoms, 512 k-points, spin-polarised): 31 s on 16 vCPUs (AMD EPYC)."]}}